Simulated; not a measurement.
{"material": "amorphous Ga₀.₉Nb₀.₁O₁.₆ on Si", "family": "amorphous insulators on silicon, germanium and other cubic channels", "design": {"channel": "Si", "host": "Ga", "guest": "Nb", "share": 0.1, "nitrogen": 0}, "what": "one cell of amorphous Ga₀.₉Nb₀.₁O₁.₆", "formula": "Ga41Nb5O74", "method": "Quenched from the melt with the learned potential PET-MAD, which also gave the vibrations, and relaxed with its cell in r²SCAN (our DFT code). The gap with vibrations is from one snapshot, so its difference from the gap at rest is noisy. A gap is at Γ. It passes over one filled level for every 20 anions, and up to as many empty ones that are spread over fewer than ten atoms. The optical permittivity is from r²SCAN in VASP.", "check_against_measurements": {"summary": "This method failed its check, against internal photoemission from one group on 12 channels and photoemission from seven groups on silicon. Between channels, a change in the insulator's conduction edge over the channel's valence edge was 0.68 eV off (root mean square), where 0.5 was allowed and predicting no change gives 0.70. A change of insulator was 0.69 eV off for electrons, against 0.64, and 0.87 for holes, against 0.92. Without silica, both were about twice as far off as predicting no change. Against internal photoemission, the conduction edges of insulators other than silica lay 0.5 eV too low on silicon, on average, and 0.5 eV too high on germanium. Barriers for holes were 0.7 eV too high on average, and Al₂O₃'s and HfO₂'s on silicon 0.9 to 2.3 eV too high. Nine of the alloy channels weren't compared, SiGe among them. The channel's gap, which the barrier for electrons subtracts, is unchecked, as are the density, the permittivity and the bonds.", "properties": {}}, "caveats": ["By our own rule, a cell is partly crystallised if its cations' strongest Bragg peak is over half a perfect crystal's. Glassy ones have 0.15 to 0.4 of it, and some lie between.", "The hybrid's gaps of these glasses can miss those of real films by about 2 eV either way. Silica's is 9.9 eV against a measured 8.9 (Afanas'ev and Stesmans, 2000)."], "quench_ps": 14.1, "partly_crystallised": false, "density_g_cm3": 4.737, "optical_permittivity_zz": 3.392, "gap_ev": {"r2scan": 2.905, "hse06": 4.059, "dielectric_dependent_pbe0": 5.252, "dielectric_dependent_pbe0_with_vibrations": 5.038}, "cations": {"Ga": {"anions_around": 4.415, "median_bond_angstrom": 1.875}, "Nb": {"anions_around": 6.0, "median_bond_angstrom": 2.033}}, "largest_force_left_ev_angstrom": 0.035, "structure_from_learned_potential": {"lattice_angstrom": [[11.653, 0.0, 0.0], [0.0, 11.653, 0.0], [0.0, 0.0, 11.653]], "sites_fractional": [["O", 0.1458, 0.4013, 0.6735], ["Ga", 0.0449, 0.5706, 0.3843], ["O", 0.711, 0.8554, 0.0678], ["O", 0.946, 0.8101, 0.8815], ["Ga", 0.8002, 0.3198, 0.8064], ["O", 0.4733, 0.4593, 0.0022], ["Ga", 0.4073, 0.8901, 0.3657], ["O", 0.5789, 0.8902, 0.7229], ["O", 0.4671, 0.9449, 0.2298], ["Ga", 0.1914, 0.6312, 0.8577], ["O", 0.2983, 0.9853, 0.4342], ["O", 0.3647, 0.7542, 0.7066], ["O", 0.198, 0.5655, 0.3634], ["Nb", 0.6503, 0.0527, 0.7445], ["O", 0.5563, 0.3671, 0.5247], ["O", 0.3171, 0.6888, 0.9405], ["O", 0.0406, 0.1867, 0.6599], ["O", 0.6849, 0.227, 0.7362], ["Ga", 0.5012, 0.106, 0.2229], ["Ga", 0.5202, 0.3757, 0.1399], ["O", 0.1902, 0.3249, 0.3013], ["O", 0.3408, 0.065, 0.0062], ["O", 0.1157, 0.1128, 0.4317], ["O", 0.547, 0.6435, 0.8602], ["O", 0.8538, 0.1067, 0.4881], ["Ga", 0.2636, 0.8701, 0.7118], ["Ga", 0.669, 0.5452, 0.8186], ["O", 0.8595, 0.5788, 0.0479], ["Ga", 0.2851, 0.4581, 0.2805], ["Ga", 0.9941, 0.8139, 0.3096], ["O", 0.1377, 0.8989, 0.619], ["Ga", 0.0013, 0.4227, 0.6237], ["O", 0.1489, 0.8257, 0.3434], ["Ga", 0.4086, 0.0585, 0.5374], ["Ga", 0.4497, 0.6152, 0.9869], ["O", 0.0658, 0.6831, 0.2023], ["O", 0.9315, 0.6848, 0.3807], ["Ga", 0.5102, 0.7486, 0.7473], ["O", 0.5172, 0.6837, 0.1077], ["Ga", 0.3915, 0.1399, 0.7595], ["O", 0.9854, 0.2088, 0.1882], ["O", 0.8726, 0.8633, 0.2237], ["O", 0.3404, 0.0127, 0.6747], ["Ga", 0.0443, 0.3428, 0.2369], ["O", 0.8732, 0.4117, 0.7089], ["Ga", 0.0105, 0.5821, 0.1003], ["O", 0.0533, 0.5979, 0.9415], ["Ga", 0.8638, 0.9408, 0.5498], ["O", 0.3292, 0.1351, 0.2445], ["Ga", 0.1919, 0.0602, 0.9218], ["Ga", 0.2434, 0.1797, 0.3679], ["O", 0.5066, 0.9338, 0.4833], ["O", 0.6266, 0.7901, 0.2836], ["O", 0.9653, 0.3332, 0.4897], ["O", 0.7693, 0.5365, 0.4847], ["Ga", 0.9002, 0.657, 0.9049], ["Ga", 0.1396, 0.2749, 0.756], ["O", 0.1408, 0.1438, 0.0507], ["O", 0.1401, 0.7294, 0.7526], ["O", 0.2579, 0.8198, 0.1251], ["O", 0.2427, 0.1711, 0.814], ["O", 0.8966, 0.7729, 0.6279], ["Ga", 0.756, 0.8622, 0.3289], ["Nb", 0.6059, 0.5435, 0.5357], ["O", 0.517, 0.086, 0.8474], ["O", 0.5104, 0.5661, 0.427], ["O", 0.5662, 0.1658, 0.3567], ["Ga", 0.3768, 0.3819, 0.9041], ["O", 0.5095, 0.1473, 0.637], ["O", 0.7533, 0.0012, 0.8508], ["Ga", 0.9572, 0.1047, 0.76], ["Ga", 0.3184, 0.8437, 0.9833], ["Ga", 0.9922, 0.1792, 0.5031], ["O", 0.086, 0.442, 0.1156], ["O", 0.7075, 0.0068, 0.603], ["O", 0.9791, 0.9185, 0.4414], ["O", 0.7533, 0.8331, 0.4812], ["O", 0.4315, 0.3027, 0.7815], ["O", 0.4766, 0.2257, 0.1088], ["O", 0.0649, 0.2996, 0.9007], ["Ga", 0.5578, 0.3087, 0.6758], ["Ga", 0.8889, 0.9476, 0.9208], ["O", 0.6078, 0.0467, 0.1042], ["Ga", 0.6188, 0.8598, 0.5665], ["Ga", 0.4826, 0.2931, 0.4075], ["O", 0.8756, 0.1938, 0.8609], ["O", 0.9558, 0.4594, 0.3022], ["O", 0.5978, 0.471, 0.6975], ["Nb", 0.9737, 0.1937, 0.0226], ["O", 0.7481, 0.303, 0.3601], ["O", 0.0013, 0.5561, 0.5398], ["O", 0.7351, 0.0227, 0.2934], ["O", 0.5958, 0.6958, 0.6113], ["O", 0.2855, 0.3247, 0.0234], ["O", 0.2962, 0.5715, 0.1682], ["O", 0.0267, 0.0462, 0.8928], ["O", 0.4298, 0.3848, 0.2835], ["Ga", 0.4963, 0.036, 0.9916], ["Ga", 0.8456, 0.4067, 0.4104], ["Ga", 0.8783, 0.6592, 0.5283], ["Ga", 0.3003, 0.1875, 0.0995], ["O", 0.234, 0.915, 0.871], ["O", 0.8795, 0.0461, 0.0491], ["O", 0.3651, 0.7461, 0.334], ["O", 0.3598, 0.2097, 0.4728], ["O", 0.9281, 0.9681, 0.6957], ["O", 0.6637, 0.4261, 0.1573], ["O", 0.7137, 0.417, 0.9029], ["Ga", 0.1398, 0.9424, 0.4636], ["Ga", 0.7355, 0.1525, 0.3853], ["O", 0.473, 0.8769, 0.9909], ["O", 0.8807, 0.3232, 0.0379], ["Ga", 0.018, 0.8224, 0.7135], ["Ga", 0.1523, 0.404, 0.9789], ["Ga", 0.7728, 0.4391, 0.0517], ["Ga", 0.7651, 0.9922, 0.1395], ["Nb", 0.2422, 0.7112, 0.2397], ["Nb", 0.5703, 0.8285, 0.1384], ["O", 0.2484, 0.4805, 0.8756], ["O", 0.7904, 0.6364, 0.8025]]}, "structure_after_r2scan": {"lattice_angstrom": [[11.643, 0.201, -0.003], [0.201, 11.377, 0.003], [-0.003, 0.003, 11.93]], "sites_fractional": [["O", 0.1268, 0.4178, 0.6845], ["Ga", 0.0448, 0.565, 0.3959], ["O", 0.7166, 0.8463, 0.0674], ["O", 0.9479, 0.8089, 0.88], ["Ga", 0.7928, 0.3153, 0.8082], ["O", 0.4723, 0.4548, 0.0017], ["Ga", 0.4111, 0.889, 0.3637], ["O", 0.5719, 0.8912, 0.7192], ["O", 0.4725, 0.9422, 0.2315], ["Ga", 0.1947, 0.6308, 0.8607], ["O", 0.299, 0.9876, 0.4327], ["O", 0.365, 0.7481, 0.7027], ["O", 0.1945, 0.5684, 0.3632], ["Nb", 0.6492, 0.046, 0.7445], ["O", 0.553, 0.3641, 0.5262], ["O", 0.3232, 0.6859, 0.9376], ["O", 0.0419, 0.1936, 0.6647], ["O", 0.6821, 0.221, 0.7375], ["Ga", 0.5051, 0.1048, 0.2234], ["Ga", 0.5185, 0.3795, 0.1424], ["O", 0.189, 0.3213, 0.3028], ["O", 0.3441, 0.069, 0.0068], ["O", 0.1131, 0.1141, 0.4365], ["O", 0.5558, 0.6454, 0.8573], ["O", 0.8506, 0.1105, 0.492], ["Ga", 0.2627, 0.8693, 0.7109], ["Ga", 0.6788, 0.5458, 0.8077], ["O", 0.8593, 0.5834, 0.0459], ["Ga", 0.2802, 0.4562, 0.2816], ["Ga", 0.9974, 0.8161, 0.306], ["O", 0.1405, 0.8916, 0.612], ["Ga", 0.9834, 0.4296, 0.6281], ["O", 0.1509, 0.8333, 0.338], ["Ga", 0.4078, 0.0565, 0.5389], ["Ga", 0.4617, 0.6143, 0.9798], ["O", 0.0662, 0.698, 0.1927], ["O", 0.9348, 0.6867, 0.3752], ["Ga", 0.5098, 0.746, 0.7434], ["O", 0.5207, 0.6779, 0.1043], ["Ga", 0.3904, 0.1383, 0.7592], ["O", 0.9863, 0.2048, 0.1874], ["O", 0.8724, 0.8632, 0.2228], ["O", 0.3355, 0.0149, 0.6717], ["Ga", 0.0441, 0.3397, 0.2366], ["O", 0.8532, 0.4083, 0.705], ["Ga", 0.008, 0.5882, 0.1043], ["O", 0.0589, 0.5931, 0.9468], ["Ga", 0.8667, 0.9416, 0.553], ["O", 0.3301, 0.1329, 0.2452], ["Ga", 0.1968, 0.0655, 0.9229], ["Ga", 0.2447, 0.1708, 0.3702], ["O", 0.5078, 0.9293, 0.4824], ["O", 0.6335, 0.7818, 0.2774], ["O", 0.959, 0.3377, 0.496], ["O", 0.7648, 0.5411, 0.477], ["Ga", 0.9027, 0.6562, 0.9059], ["Ga", 0.1347, 0.2871, 0.7631], ["O", 0.1418, 0.1441, 0.0522], ["O", 0.1422, 0.7336, 0.7591], ["O", 0.2616, 0.8239, 0.1195], ["O", 0.2423, 0.178, 0.8161], ["O", 0.8974, 0.7803, 0.6236], ["Ga", 0.7567, 0.856, 0.3283], ["Nb", 0.6054, 0.5379, 0.5346], ["O", 0.5167, 0.0809, 0.8478], ["O", 0.5059, 0.5718, 0.434], ["O", 0.5677, 0.1664, 0.3547], ["Ga", 0.3747, 0.3764, 0.909], ["O", 0.5085, 0.1436, 0.6388], ["O", 0.7537, 0.9961, 0.8483], ["Ga", 0.9651, 0.1086, 0.7647], ["Ga", 0.324, 0.8438, 0.9817], ["Ga", 0.9896, 0.1809, 0.5118], ["O", 0.0818, 0.4419, 0.1195], ["O", 0.7131, 0.9911, 0.6053], ["O", 0.977, 0.9178, 0.4402], ["O", 0.754, 0.8161, 0.4754], ["O", 0.4311, 0.3024, 0.7834], ["O", 0.4773, 0.2268, 0.1137], ["O", 0.0602, 0.3036, 0.9059], ["Ga", 0.554, 0.3077, 0.6767], ["Ga", 0.8917, 0.9503, 0.9206], ["O", 0.6103, 0.0397, 0.1048], ["Ga", 0.6224, 0.8547, 0.5662], ["Ga", 0.48, 0.2941, 0.4079], ["O", 0.875, 0.1919, 0.8649], ["O", 0.9578, 0.4587, 0.307], ["O", 0.5978, 0.4698, 0.6962], ["Nb", 0.9739, 0.1928, 0.0255], ["O", 0.7478, 0.3059, 0.3556], ["O", 0.9896, 0.5634, 0.5425], ["O", 0.7351, 0.0205, 0.2936], ["O", 0.6016, 0.6924, 0.6144], ["O", 0.2816, 0.3269, 0.0268], ["O", 0.2898, 0.5688, 0.1696], ["O", 0.0315, 0.0455, 0.8961], ["O", 0.4299, 0.3887, 0.2859], ["Ga", 0.5002, 0.0373, 0.9925], ["Ga", 0.8438, 0.4091, 0.407], ["Ga", 0.866, 0.6744, 0.5156], ["Ga", 0.2979, 0.1881, 0.1047], ["O", 0.2446, 0.9192, 0.8677], ["O", 0.8782, 0.045, 0.0485], ["O", 0.3659, 0.7459, 0.3258], ["O", 0.36, 0.2097, 0.4714], ["O", 0.9372, 0.9743, 0.6945], ["O", 0.6604, 0.4326, 0.1541], ["O", 0.713, 0.4202, 0.9035], ["Ga", 0.1389, 0.9416, 0.4626], ["Ga", 0.7364, 0.153, 0.383], ["O", 0.478, 0.8749, 0.9921], ["O", 0.8776, 0.3242, 0.043], ["Ga", 0.019, 0.8221, 0.7092], ["Ga", 0.1461, 0.4117, 0.981], ["Ga", 0.7686, 0.4448, 0.0499], ["Ga", 0.7721, 0.9828, 0.1422], ["Nb", 0.242, 0.7166, 0.2337], ["Nb", 0.5757, 0.8237, 0.136], ["O", 0.2458, 0.4743, 0.8725], ["O", 0.8003, 0.6361, 0.799]]}, "run_times": ["r²SCAN and HSE06 on the channel's crystal in our DFT code (8 atoms): 26 s on 16 vCPUs (Intel Xeon).", "melt, quench and vibrations of the glass with PET-MAD, 6 runs (120 atoms): 2,551 to 3,313 s each on 4 vCPUs (AMD EPYC).", "r²SCAN relaxation of the glass in our DFT code, 6 runs (120 atoms): 232 to 789 s each on 16 vCPUs (AMD EPYC, Intel Xeon).", "levels of the glass in our DFT code, once with HSE06 and twice with dielectric-dependent PBE0, 6 runs (120 atoms): 422 to 808 s each on 16 vCPUs (AMD EPYC, Intel Xeon).", "melt and quench of the insulator on the channel with PET-MAD, 10 runs (234 atoms): 780 to 1,515 s each on 16 vCPUs (AMD EPYC, Intel Xeon).", "r²SCAN relaxation of the stack in our DFT code, 10 runs (234 atoms): 126 to 270 s each on 16 vCPUs (AMD EPYC, Intel Xeon)."]}